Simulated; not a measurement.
{"formula": "BaPd5", "space_group": "P6/mmm", "property": "Bader charges", "method": {"name": "r²SCAN, with Bader's analysis of the density", "program": "our DFT code", "known_error": "In our tests on over 100 crystals, our DFT code's and VASP's mean charges of an element differed by 0.01 e in the median, and by about 0.3 e at most, in perchlorates, where our DFT code's match a calculation with all the electrons."}, "notes": ["A Bader charge is not an oxidation state: in a salt it's usually smaller, and in an alloy it also counts how the atoms share the space.", "Our own script averages the atoms' charges, and gives any maximum of the density on a bond between two like atoms of a non-metal or metalloid to those atoms.", "Electrons between the atoms, as in an electride, count as an atom's unless the density has a maximum there."], "structure": {"cell": {"a": 5.546, "c": 4.354}, "sites": [["Ba", "1a", 0, 0, 0], ["Pd", "2c", "1/3", "2/3", 0], ["Pd", "3g", 0.5, 0, 0.5]], "relaxed_in": "r²SCAN", "starting_structure": "a calculated one from the Materials Project"}, "values": {"mean_charges_e": {"Ba": 1.31, "Pd": -0.26}, "mean_basin_volumes_Å3": {"Ba": 23.6, "Pd": 18.5}}, "ground_state": {"method": "r²SCAN", "program": "our DFT code", "energy_above_hull_meV_per_atom": 0, "magnetic_order": "none"}, "run_times": {"this_property": ["Our DFT code, r²SCAN single point with Bader charges (6 atoms, 972 k-points): 20 s on 4 vCPUs (AMD EPYC)."]}}